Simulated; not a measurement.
{"formula": "RbMgAlH6", "space_group": "Imma", "property": "refractive index and optical absorption", "method": {"name": "r²SCAN by independent particles, moved to HSE06's gap, without excitons, local fields, phonons or spin–orbit coupling", "program": "dft", "known_error": "In our tests on 54 crystals with direct gaps over 1.2 eV, it missed the refractive index measured below the gap by 3% on average, while Abbe numbers were about a quarter too high, and absorption near the edge was often only half the measured."}, "notes": ["The remaining notes are on the crystal's structure and ground state.", "The gap in r²SCAN is typically 20 to 30% too narrow, by our tests."], "values": {"refractive_index_at_long_wavelengths": 1.8, "electronic_permittivity": 3.24, "refractive_index_at_589_nm": 1.85, "refractive_index_at_589_nm_by_polarisation": {"along a": 1.85, "along b": 1.84, "along c": 1.84}, "birefringence_at_long_wavelengths": 0.015, "birefringence_at_589_nm": 0.015, "abbe_number": 25, "onset_of_direct_absorption_at_1_per_μm_eV": 5.15, "onset_above_band_gap_eV": 0.95, "onset_of_direct_absorption_at_10_per_μm_eV": 5.4, "direct_absorption_at_589_nm_per_μm": 0, "efficiency_of_an_ideal_solar_cell_0.5_μm_thick_by_direct_absorption_percent": 0.0}, "structure": {"cell": {"a": 6.675, "b": 6.893, "c": 9.497}, "sites": [["Rb", "4e", 0, 0.25, 0.6119], ["Mg", "4a", 0, 0, 0], ["Al", "4c", 0.25, 0.25, 0.25], ["H", "4e", 0, 0.25, 0.2994], ["H", "4e", 0, 0.25, 0.9135], ["H", "16j", 0.2159, 0.0721, 0.1261]], "relaxed_in": "r²SCAN", "starting_structure": "a guess, made by putting other elements into another crystal's structure, and relaxing or resizing it with learned potentials"}, "ground_state": {"method": "r²SCAN", "program": "dft", "energy_above_hull_meV_per_atom": 0, "magnetic_order": "none"}, "notes_on_the_results": {"notes": ["Every transition is moved up by 0.44 eV, which makes the least direct gap 4.20 eV, as in HSE06. That is also its band gap.", "The transition across r²SCAN's least direct gap, at Γ, is forbidden or nearly so: its Kane energy 2|p|²/m is under 0.01 eV. The first transition at that point whose mean Kane energy is 1 eV or more lies 2.16 eV higher.", "Direct absorption that is under 1 per μm, but can still matter in a thick piece, begins at the least direct gap of 4.20 eV.", "Some polarisation reaches 1 per μm at 5.12 eV, and at 5.27 eV all of them do, a spread of 0.15 eV. By axis, it is first reached at 5.21 eV along a, 5.12 eV along b and 5.27 eV along c.", "Up to 11 eV, the mean ε₂, smoothed by 0.1 eV, has a peak of 6.5 at 7.9 eV.", "The onsets share the error of HSE06's gap. In our tests on crystals other than halides to which it gave 4 to 6 eV, HSE06 missed 14 measured band gaps by 0.4 eV on average, nearly always too narrow, and 28 edges of absorption by as much, either way."]}, "run_times": {"this_property": ["HSE06 single point with band energies (18 atoms, 3×3×3 k-mesh, bands at 5 k-points): 9 s on 16 vCPUs (Intel Xeon).", "r²SCAN single point with independent-particle optics (18 atoms, 72 k-points, 36-point k-mesh for the optics, 78 bands, k·p interpolation between the k-points): 37 s on 4 vCPUs (Intel Xeon).", "r²SCAN single point with independent-particle optics (18 atoms, 72 k-points, 1 k-point for the optics, 30 empty bands): 9 s on 4 vCPUs (Intel Xeon).", "Together these used 5.5 vCPU-minutes."]}}